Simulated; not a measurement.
{"subject": "Diffusion of one Ta adatom on Al(111) under 3% of biaxial compression", "series": ["Adatoms on Al(111) under 3% of biaxial compression, in which the adatom changes", "Ta adatoms on Al(111), under strain, in which the biaxial strain changes"], "substrate": "The cell has Al₆₄ and one adatom, in 10.95 × 10.95 Å at 60°, and is 22.4 Å high. It was cut from the fcc crystal (a = 3.990 Å in r²SCAN+rVV10), with close-packed rows along x, and its lowest 32 atoms are held. The clean slab was relaxed in each semilocal method, also from one random shake, which found nothing lower by over 0.02 eV. No other reconstruction was tried, whatever the real face does.", "method": {"r²SCAN+rVV10": "Plane-wave PAW in the DFT code, with a cutoff of 450 eV (the middle of a smooth one), 3 × 3 k-points centred on Γ, Gaussian smearing of 0.15 eV extrapolated to zero, and a dipole correction. Spin is collinear, with a free moment. Each site and saddle is converged to 0.03 eV/Å on DFT's own forces, and each saddle's DFT curvature along its path is negative or nearly zero, unless a doubt says otherwise. Forces had an SCF tolerance of 1e-6 eV an atom, which is looser than the default. Each energy had the default, and the program's search for lower electronic states.", "PBEsol": "Converged in the same way at its own lattice constant (+0.6%), with a cutoff of 420 eV. Its points began at r²SCAN+rVV10's, and it had no search of its own for other sites or paths.", "RPBE": "Converged in the same way at its own lattice constant (+1.9%), with a cutoff of 420 eV. Its points began at r²SCAN+rVV10's, and it had no search of its own for other sites or paths.", "search": "The learned potential PET-MAD-S v1.6.0, corrected to this case's 25 r²SCAN+rVV10 points, proposed the structures. From 6 unlike places it found 4 sites and traced 1 path between sites. Exchange with the surface's atoms isn't covered. Every energy here is DFT's, but which sites a saddle joins, and the stability of each point in other directions, rest on that corrected potential.", "left_out": "The energies have no zero-point or thermal part, and no spin–orbit coupling. The cell is neutral, and the surface has no defects but those named."}, "known_errors": ["No measurement on a strained, capped, alloyed or partly covered metal was compared. Against 87 measured barriers on flat faces, mostly of metals, r²SCAN+rVV10's median error is 26% (0.08 eV), more often too high than too low, which misses our mark of 20%. Between cases that share an adatom or a substrate and differ by over 0.1 eV, it has the right order in 169 of 186 pairs, with a mean error of 47% of the mean difference. The measurements have errors too, and those of different laboratories sometimes differ severalfold. On the 67 that all three have, the median errors are 25% in r²SCAN+rVV10, 26% in PBEsol and 19% in RPBE.", "Against 26 measured adsorption energies of metal atoms, nearly all on metals, r²SCAN+rVV10's median error is 26% (0.53 eV; always guessing the measured median gives 15%), and it binds too strongly in 21. That misses our mark of 10%.", "A harder search from other starts, begun on another potential, was made for 24 random cases of this sort. It changed none of 31 barriers by over 0.03 eV, and 2 more had a value in only one of the searches. Rearranged structures are only met by chance, and it met one over 0.1 eV below the usual search's lowest in 1 of those cases. In one its lowest site was 1.6 eV (20%) higher.", "In 15 random cases on flat metals, two more layers with a finer k-mesh and more vacuum changed barriers by a mean of 0.01 eV (2% of their mean size) and at most 0.03 eV, and adsorption energies by a mean of 0.04 eV (1% or less of their mean size) and at most 0.14 eV. In 1 case the larger cell gave no barrier. In one more the two cells' lowest sites were unlike structures, 2.8 eV apart.", "In 11 random cases on flat metals, a wider cell changed barriers by a mean of 0.01 eV (3% of their mean size) and at most 0.07 eV, and adsorption energies by a mean of 0.04 eV (1% of their mean size) and at most 0.11 eV. In one more the two cells' lowest sites were unlike structures, 1.1 eV apart."], "meanings": "An adsorption energy is from the clean slab and the free atom, and is negative where the atom binds. A barrier for hopping is the highest saddle on the lowest route that was found from the adatom's lowest site to a copy of it, less that site's energy. A structure counts as rearranged, and not as a site, if an atom of the slab has left its place, or if the adatom lies over 2 Å below where it would touch the slab from above (by covalent radii).", "doubts": ["Some of these results are doubtful; see the notes after them."], "energies_eV": {"barrier for hopping, in the easiest direction": {"r²SCAN+rVV10": 0.641, "PBEsol": 0.671, "RPBE": 0.577}, "adsorption energy": {"r²SCAN+rVV10": -4.755, "PBEsol": -5.625, "RPBE": -4.466}, "adsorption energy in the rearranged structure": {"r²SCAN+rVV10": -7.604}}, "agreement_between_methods": ["The barrier for hopping spans 0.094 eV among these 3 methods, or 15% of their mean size.", "The adsorption energy spans 1.159 eV among these 3 methods, or 23% of their mean size.", "They agree on the sign of each energy that more than one of them gives."], "rates_per_second": {"about": "At 25, 100, 250 and 400 °C, for crossing one copy of that saddle from the site that its barrier counts from, by transition-state theory with no tunnelling or recrossing. Every method takes r²SCAN+rVV10's prefactors, which treat the adatom alone, on a held slab, as a quantum harmonic oscillator. The prefactors haven't been checked against measurements, and an error of 0.1 eV in a barrier changes a rate 49-fold at 25 °C and 5.6-fold at 400 °C.", "hopping, in the easiest direction": {"prefactor": "3.3e12, 3.3e12, 3.3e12, 3.3e12 (from vibrations of 2.5, 2.5 and 5.0 THz at the site, and 2.4 and 4.1 THz across the saddle)", "r²SCAN+rVV10": "4.8e1, 7.2e3, 2.2e6, 5.2e7", "PBEsol": "1.5e1, 2.8e3, 1.1e6, 3.1e7", "RPBE": "5.8e2, 5.3e4, 9.0e6, 1.6e8", "fastest_over_slowest": "39, 19, 8, 5.1"}}, "routes_in_r²SCAN+rVV10": {"barrier for hopping, in the easiest direction": "Routes of this height span the whole plane. On the corrected potential one of them has 1 move, of 2.7 Å, and advances by (1.4, 2.4) Å."}, "sites_and_saddles_in_r²SCAN+rVV10": {"lowest site": {"nearest_neighbours_A": "1 Al at 2.38", "height_over_the_clean_slab's_outermost_atom_A": 1.68, "most_displaced_atom_of_the_slab": "Al, by 0.70 Å", "adatom's_Hirshfeld_moment_muB": 0.0, "change_in_the_work_function_eV": -0.12, "atoms_around_the_adatom_A": "Ta 0.00 0.00 0.00; Al 0.01 0.00 -2.38; Al -1.32 -2.29 -1.11; Al 1.33 2.29 -1.11; Al -2.64 0.00 -1.12; Al -1.32 2.29 -1.12; Al 2.65 0.00 -1.11; Al 1.32 -2.29 -1.11"}, "saddle of the hop": {"energy_over_the_lowest_site_eV": 0.641, "place": "0.2 Å from a bridge", "nearest_neighbours_A": "1 Al at 2.52, 1 Al at 2.54, 1 Al at 2.67, 1 Al at 2.78", "height_over_the_clean_slab's_outermost_atom_A": 1.84, "most_displaced_atom_of_the_slab": "Al, by 0.51 Å", "adatom's_Hirshfeld_moment_muB": 1.23, "cell's_moment_muB": 1.4, "change_in_the_work_function_eV": -0.38, "adatom's_rough_share_of_the_motion_along_the_path": 0.53, "atoms_around_the_adatom_A": "Ta 0.00 0.00 0.00; Al -0.54 -1.34 -2.06; Al 0.94 1.23 -2.01; Al -1.81 1.11 -1.62; Al 2.12 -1.16 -1.36; Al -3.24 -1.26 -1.73; Al -0.48 3.55 -1.75; Al 0.89 -3.63 -1.80"}, "rearranged structure": {"energy_over_the_lowest_site_eV": -2.849, "nearest_neighbours_A": "1 Al at 2.59, 4 Al at 2.74, 3 Al at 2.75, 2 Al at 2.76", "height_over_the_clean_slab's_outermost_atom_A": -0.1, "most_displaced_atom_of_the_slab": "Al, by 2.91 Å, with its neighbours 1 Ta at 2.59 Å", "adatom's_Hirshfeld_moment_muB": 0.21, "cell's_moment_muB": 0.64, "change_in_the_work_function_eV": 0.03, "atoms_around_the_adatom_A": "Ta 0.00 0.00 0.00; Al -0.96 -0.54 2.35; Al -1.35 2.37 0.18; Al 1.38 -2.36 0.18; Al 2.74 0.01 0.18; Al 1.38 2.37 0.18; Al -1.38 -0.79 -2.25; Al -1.37 -2.39 0.14; Al -2.75 0.01 0.13; Al 1.39 -0.80 -2.25; Al 0.00 1.60 -2.25; Al 2.74 1.58 -2.24; Al 0.01 -3.17 -2.24; Al -2.74 1.59 -2.24"}}, "clean_surface": {"work_function_eV": {"r²SCAN+rVV10": 4.14, "PBEsol": 4.13, "RPBE": 4.01}}, "free_atom": {"moment_muB": {"r²SCAN+rVV10": 3.0, "PBEsol": 3.0, "RPBE": 3.0}}, "notes_on_the_results": {"doubts": ["The search met a structure in which the atom has gone beneath the surface, or displaced or reacted with its atoms, and which is 2.85 eV lower in r²SCAN+rVV10. So any barriers are those of a metastable adatom, and the barrier to that structure, which wasn't calculated, may be lower."]}, "run_times": ["r²SCAN+rVV10 relaxation of a bulk metal in the DFT code (1 atoms): 7 s on 8 vCPUs (AMD EPYC).", "r²SCAN+rVV10 relaxation of a clean slab (64 atoms): 68 s on 16 vCPUs (AMD EPYC).", "search for sites and paths on the learned potential PET-MAD-S v1.6.0 (65 atoms): 350 s on 8 vCPUs (Intel Xeon).", "r²SCAN+rVV10 single points that steer the search in the DFT code, 7 runs (65 atoms): 11 to 14 s each on one H100.", "search for sites and paths on the learned potential PET-MAD-S v1.6.0, corrected to the DFT points so far, 2 runs (65 atoms): 243 to 315 s each on 8 vCPUs (AMD EPYC, Intel Xeon).", "r²SCAN+rVV10 points that settle a minimum, and its search for lower states, in the DFT code, 2 runs (65 atoms): 36 to 48 s each on one H100.", "r²SCAN+rVV10 points that settle a saddle, and its search for lower states, in the DFT code (65 atoms): 39 s on one H100.", "r²SCAN+rVV10 single point of a clean slab, with the search for lower states, in the DFT code (64 atoms): 329 s on 16 vCPUs (Intel Xeon).", "r²SCAN+rVV10 states of a free atom in the DFT code (1 atoms): 49 s on 8 vCPUs (AMD EPYC).", "r²SCAN+rVV10 single points for the adatom's vibrations in the DFT code, 2 runs (65 atoms): 17 to 21 s each on one H100.", "PBEsol relaxation of a bulk metal in the DFT code (1 atoms): 5 s on 8 vCPUs (AMD EPYC).", "PBEsol relaxation of a clean slab, 2 runs (64 atoms): 31 to 43 s each on 16 vCPUs (AMD EPYC, Intel Xeon).", "PBEsol single point of a clean slab, with the search for lower states, in the DFT code (64 atoms): 60 s on 16 vCPUs (AMD EPYC).", "PBEsol states of a free atom in the DFT code (1 atoms): 16 s on 8 vCPUs (AMD EPYC).", "PBEsol points that settle a minimum, and its search for lower states, in the DFT code (65 atoms): 26 s on one H100.", "PBEsol points that settle a saddle, and its search for lower states, in the DFT code (65 atoms): 28 s on one H100.", "RPBE relaxation of a bulk metal in the DFT code (1 atoms): 6 s on 8 vCPUs (AMD EPYC).", "RPBE relaxation of a clean slab, 2 runs (64 atoms): 24 to 107 s each on 16 vCPUs (Intel Xeon).", "RPBE single point of a clean slab, with the search for lower states, in the DFT code (64 atoms): 262 s on 16 vCPUs (Intel Xeon).", "RPBE states of a free atom in the DFT code (1 atoms): 17 s on 8 vCPUs (AMD EPYC).", "RPBE points that settle a minimum, and its search for lower states, in the DFT code (65 atoms): 26 s on one H100.", "RPBE points that settle a saddle, and its search for lower states, in the DFT code (65 atoms): 36 s on one H100."]}